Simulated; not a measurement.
{"formula": "PbTc2O3F6", "space_group": "P-3m1", "property": "magnetic moments under pressure", "method": {"name": "r²SCAN, from cells of slightly less and more volume with the shape and atoms relaxed, at 0 K", "program": "dft", "known_error": "In our tests of r²SCAN on three strongly magnetic metals, the net moment's fall with pressure was within 12% of the measured one in two of them, but three times too small in YFe₂, and in 29 crystals whose d ln m/d ln V was 1 or more, another meta-GGA found no magnetic order in half, and typically differed by a factor of two in the rest."}, "notes": ["The values leave out spin–orbit coupling.", "The remaining notes are on the crystal's structure and ground state.", "Without a U, r²SCAN can turn an insulating oxide or halide with moments into a metal.", "r²SCAN can give a metal moments that are too large, or that the real one lacks, and can choose the wrong order."], "caution": "The crystal's structure or ground state is in some doubt; see the notes after the results.", "structure": {"cell": {"a": 5.551, "c": 7.705}, "sites": [["Pb", "1a", 0, 0, 0], ["Tc", "2d", "1/3", "2/3", 0.3858], ["O", "3f", 0.5, 0, 0.5], ["F", "6i", 0.1789, 0.8211, 0.2198]], "relaxed_in": "r²SCAN", "starting_structure": "a calculated one from the Alexandria database"}, "values": {"log_moment_slope_with_log_volume": null, "hydrostatic_bulk_modulus_GPa": 99.4}, "ground_state": {"method": "r²SCAN", "program": "dft", "energy_above_hull_meV_per_atom": 4, "magnetic_order": "ferromagnetic", "kind_of_order_is_decided_in_this_method": false}, "notes_on_the_results": {"notes": ["With 2% less and more volume (steps of 0.02 in ln V), and the shape and atoms relaxed, in the same magnetic order, the pressure changes by +2.09 and −1.89 GPa, which is a bulk modulus of 99.4 GPa. Each 1% of volume changes a by 0.38% and c by 0.24%.", "The moments are too weak for a slope, at 0.031 μB per atom. From the squeezed cell to the stretched one, the integral of the spin density's size is 0.032, 0.031 and 0.031 μB per atom.", "The remaining notes are on the crystal's structure and ground state.", "The magnetic order is undecided, since the lowest states are too close to rank with confidence."]}, "run_times": {"this_property": ["r²SCAN relaxation in a fixed cell, 7 runs (12 atoms, 525 k-points, spin-polarised): from 8 s (2 steps) to 37 s (5 steps) on 16 vCPUs, summing to 2.4 min."]}}